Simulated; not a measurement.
{"formula": "Ti5ZnAl4", "space_group": "P4/mmm", "property": "magnetic ground state among collinear orders", "method": {"name": "r²SCAN", "program": "dft", "known_error": "On metals with no moment on V to Ni or in an f shell in our tests, it told rightly whether a magnet has a net moment or is an antiferromagnet in 4 of 7, gave moments to 7 of 18 that have no magnetic order, and made weak magnets' moments several times too large. Its competing phases and elements may have used any of our builds. Put on one zero, their energies agreed within 0.13 meV per atom in nine of ten, but about one magnetic run in fifty ended in another state."}, "notes": ["The moments are spins alone, and a site's is that within a sphere whose radius is about 0.4 of its atom's shortest bond.", "A label such as Ti1 counts that element's sites, in the structure's order.", "r²SCAN can give a metal moments that are too large, or that the real one lacks, and can choose the wrong order."], "caution": "Some of these results are doubtful; see the notes after them.", "values": {"magnetic_order": "ferromagnetic", "kind_of_order_is_decided_in_this_method": false, "net_moment_μB_per_formula_unit": 1.97, "magnetisation_T": 0.14, "site_moments_μB": {"Ti1": 0.09, "Ti3": 0.77}, "spin_polarisation_at_fermi_level_percent": -1, "list_of_orders": [{"order": "parallel spins", "energy_meV_per_magnetic_atom": 0}, {"order": "spins opposed in 1/4 of the Ti1–Ti1 pairs at 2.81 Å, 1/4 of the Ti3–Ti3 pairs at 2.81 Å and none at 3.91 Å", "energy_meV_per_magnetic_atom": 0.3}, {"order": "the ground state's order", "energy_meV_per_magnetic_atom": 1.6}, {"order": "spins opposed in all of the Ti1–Ti1 pairs at 2.81 Å, all of the Ti3–Ti3 pairs at 2.81 Å and all at 3.91 Å (0.2 μB on Ti)", "energy_meV_per_magnetic_atom": 60}]}, "structure": {"cell": {"a": 2.807, "c": 20.258}, "sites": [["Ti", "1a", 0, 0, 0], ["Ti", "2g", 0, 0, 0.201], ["Ti", "2g", 0, 0, 0.4034], ["Zn", "1d", 0.5, 0.5, 0.5], ["Al", "2h", 0.5, 0.5, 0.1006], ["Al", "2h", 0.5, 0.5, 0.3018]], "relaxed_in": "r²SCAN", "starting_structure": "a calculated one from the Alexandria database"}, "ground_state": {"method": "r²SCAN", "program": "dft", "energy_above_hull_meV_per_atom": 0}, "notes_on_the_results": {"notes": ["By their coarse meshes of k-points, the list's energies can be several meV off.", "The polarisation is averaged over about 0.1 eV, and is negative since it favours the minority spin.", "The magnetic order is undecided, since the lowest states are too close to rank with confidence. One of them has opposed spins and no net moment, and the values are for another.", "This is the lowest state found from 14 collinear starts. The list's distances and energies, per magnetic atom, are from rougher runs with fewer k-points, on the structure relaxed from parallel spins. With the full k-points, and relaxed only where that promised a gain, the best other state lies 0.8 meV per magnetic atom higher. The list leaves out further states, from +6.0 up. The atoms that count as magnetic here are 2/5 of the Ti.", "By our own fit to the orders' energies, the couplings compete. So a non-collinear order, which this search leaves out, may be lower."]}}